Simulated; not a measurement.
{"property": "capture of carriers at a defect's level", "host": "wurtzite GaN", "formula": "GaN", "space_group": "P6_3mc", "defect": "Ge on a site of Ga next to an interstitial H", "symbol": "Ge_Ga–H_i", "level": "(+2/+1)", "method": "Every value is calculated by DFT, and not measured, in our plane-wave PAW DFT code. Each is under its method's name: the screened hybrid HSE06; DD-r²SCAN, which is r²SCAN with a share of 1/ε∞ = 0.184 of unscreened exact exchange; the middle-range hybrid HISS; or plain r²SCAN, whose gap is too narrow. The cell has 156 sites, on r²SCAN's lattice, with one mean-value k-point and smooth cutoffs centred on 480 eV (HSE06 and HISS) and 510 eV (DD-r²SCAN and r²SCAN). Each charge's start came from a search of many sites, shapes and spins in r²SCAN and HSE06, on an earlier build. HSE06 relaxed those starts. To find two states that a downhill path joins, one charge's structure is then given the other charge and relaxed. Each method relaxed both states at those spins, and followed each along the line through the minima, with closed shells kept unpolarised. Lower electronic states were searched for at both minima's structures, and not at the other points. The points take a looser SCF tolerance than the default, which moved a test's energy by under 0.2 meV. Where the carrier leaves its orbital on the defect, the difference of the two curves is extended as a straight line. Levels have Kumagai and Oba's correction (Phys. Rev. B 89, 195205), and count from that method's own band edges. The ions beyond the cell are added, as a second vibration that a point charge displaces, to the relaxation energies, Huang–Rhys factors, light, barriers and cross-sections. Cross-sections follow Alkauskas, Yan and Van de Walle (Phys. Rev. B 90, 075202), on each method's anharmonic curves. All take HSE06's electron–phonon coupling with the bands within 26 meV of the edge, uncorrected for the cell's charge, and a point charge's Sommerfeld factor at HSE06's harmonic mean mass. That analysis is by our own code. There is no spin–orbit coupling, dispersion term, vibrational entropy or narrowing of the gap by vibrations.", "lab_check": {"result": "This kind missed most of the marks that were set before it was compared with measurements. Only its levels passed. The figures are HSE06's, mostly for Si, Ge and GaN, and no gate oxide or silicon nitride was checked.", "levels": "Passed in HSE06 and DD-r²SCAN, and missed in the other two. 55 of 57 were found, and missed by 0.13 eV on average (10% of the gap), and by up to 0.67. DD-r²SCAN's missed by 0.13, HISS's by 0.18 and r²SCAN's by 0.28. Differences within a host missed by 0.14 eV, which is 90% of their mean size, though those over 0.2 eV had the right sign in 93% of pairs. The only three in oxides (Ga₂O₃ and ZnO) were all about 0.4 eV too shallow (34 to 71% of their depth). HSE06's gaps of GaN and AlN are 8% too narrow, and the other hybrids' 5 to 16% too wide. Oxides' gaps may be further off.", "relaxation_energies": "Missed. 20 were too large by 0.17 eV on average (53% of the measured mean), as an offset and not a factor, and the other hybrids' were larger still. In GaN about 0.07 eV of that comes from how the measured ones are defined. Changes within a host were good to 28%, and those over 0.1 eV had the right sign in 96% of pairs. Ten phonon energies were 37% too low, largely as they leave out the ions beyond the cell.", "light": "Missed. All 16 energies were too low, by 0.45 eV on average (17%; DD-r²SCAN's missed by 12% and HISS's by 11%) and by up to 1.3 in ZnO, though changes over 0.2 eV within a host all had the right sign. Ten widths in GaN were within 11% on average, but their order was unreliable.", "cross_sections": "Missed badly. 30 of 44 got a value. The 16 that release under three times their relaxation energy were off by a median factor of 10, and by up to 10⁵. The other 14 were off by a median factor of about 6,000, and by up to 10¹⁰ or more, nearly all too low, as were all 7 at attractive centres.", "barriers": "Missed. The cross-sections' own had a value for only 11, which missed by 0.02 eV on average, or as much as their size. Of the 16 classical barriers on the curves, 8 were under 0.1 eV, and the rest were 0.12 to 2.3 eV. So a high barrier or a small cross-section here doesn't show that the real capture is slow."}, "known_error": "A random sample, of 69 levels of 25 defects, was repeated in HSE06 in a cell about twice as large, at one k-point. In gaps over 2 eV the levels moved by 0.3% of the gap on average, the relaxation energies by 1.5% of their mean and the barriers by 5% of theirs. In narrower gaps those were 1.3%, 7% and 27%, the last mostly in a few cases. Cross-sections typically moved under twofold, but at worst by over 10⁵ (in Ge). By the later, fuller set of those repeats, about one in nine distances between the minima, and one in seven Huang–Rhys factors, moved by 10% or more. Searching 26 crossings in all coordinates changed their barriers by about 20% of their mean, and lowered 5 by over 0.1 eV. In a small cell, VASP's HSE06 repeated 172 sums of the two relaxation energies to 0.3% of their mean in the wider gaps, and to 0.5% in the narrower. In one more it ended in another electronic state, and was 55% higher. A barrier that rests on an extended curve is rough. Searching 61 defects again, with three times the random moves, found a lower state at 7 of their 183 stable charges (4%).", "definitions": "Q is the mass-weighted distance along the straight line from the higher charge's minimum (x = 0) to the lower's (x = 1). A charge's relaxation energy is its energy at the other's structure above its own minimum. Its phonon energy is from the cell's curvature along Q about that minimum, and its Huang–Rhys factor counts the phonons in its relaxation. A barrier on the curves is the least classical energy at which the two states meet, with the carrier at its band's edge. Tunnelling or a crossing off the line can make a real activation energy far lower, and a repulsive centre's field adds to it. Marcus's is (released − λ)²/4λ, for the mean relaxation energy λ, where the two are within twofold. A capture is inverted if it releases more than the final charge's relaxation energy. Light's energies are vertical ones, between the level and that band's edge. They're given where they lie in the gap and both charges keep the carrier on the defect, and don't show that it glows. A width is at half height, for a Gaussian. It takes one vibration along the line for all those in the cell, and so is narrower than they would give wherever soft and stiff ones both take part. A cross-section is for direct capture by many phonons alone, into one final structure, and is the coefficient over √(3kT/m), with the density-of-states mass. It leaves out capture through excited or hydrogen-like states, other vibrations, Auger capture and light, so a real one can be far larger. The carrier is taken to be in its band, though many oxides trap holes by themselves. A host's atom between the sites, with an empty site beside it, has sometimes just swung aside by about 1 Å, with its bonds whole. A small v is a vacancy.", "notes_with_values_in_HSE06_unless_they_name_another_method": ["Some of these results are doubtful; see the notes after them."], "band_gap_eV": {"HSE06": 3.21, "DD-r²SCAN": 3.69, "HISS": 4.06, "r²SCAN": 2.36}, "level_above_valence_band_eV": {"HSE06": 2.3, "DD-r²SCAN": 2.44, "HISS": 2.73, "r²SCAN": 1.62}, "distance_between_the_minima_u½Å": {"HSE06": 5.39, "DD-r²SCAN": 5.43, "HISS": 5.43, "r²SCAN": 5.35}, "longest_move_of_an_atom_Å": {"HSE06": 0.54, "DD-r²SCAN": 0.55, "HISS": 0.54, "r²SCAN": 0.53}, "part_of_each_relaxation_energy_from_ions_beyond_the_cell_eV": 0.14, "states": [{"charge": 2, "net_spin_μB": 0, "structure_in_HSE06": "One Ge lies 0.91 Å from a 4-fold site of Ga, with 4 N at 1.84 to 2.07 Å, 1 H at 2.09 Å and 3 Ga at 2.69 Å. One H lies between the sites, with 1 N at 1.01 Å. Those two atoms are 2.09 Å apart.", "relaxation_energy_eV": {"HSE06": 1.33, "DD-r²SCAN": 1.34, "HISS": 1.45, "r²SCAN": 1.18}, "phonon_energy_meV": {"HSE06": 27, "DD-r²SCAN": 28, "HISS": 31, "r²SCAN": 25}, "Huang_Rhys_factor": {"HSE06": 45.0, "DD-r²SCAN": 44.0, "HISS": 44.0, "r²SCAN": 43.0}}, {"charge": 1, "net_spin_μB": 1, "structure_in_HSE06": "One Ge lies 0.36 Å from a 4-fold site of Ga, with 1 H at 1.78 Å and 3 N at 1.87 Å. One H lies between the sites, with 1 N at 1.04 Å. Those two atoms are 1.78 Å apart.", "relaxation_is_a_rough_one_from_an_extended_curve_in": "HSE06, DD-r²SCAN, HISS and r²SCAN", "relaxation_energy_eV": {"HSE06": 1.75, "DD-r²SCAN": 1.91, "HISS": 2.15, "r²SCAN": 1.53}, "phonon_energy_meV": {"HSE06": 29, "DD-r²SCAN": 29, "HISS": 31, "r²SCAN": 28}, "Huang_Rhys_factor": {"HSE06": 57.0, "DD-r²SCAN": 61.0, "HISS": 66.0, "r²SCAN": 51.0}}], "electron_capture": {"reaction": "Ge_Ga–H_i(+2) + e⁻ → Ge_Ga–H_i(+1)", "centre": "attractive", "energy_released_eV": {"HSE06": 0.91, "DD-r²SCAN": 1.25, "HISS": 1.33, "r²SCAN": 0.75}, "barrier_rests_on_an_extended_curve_in": "HSE06, DD-r²SCAN, HISS and r²SCAN", "barrier_on_the_curves_eV": {"DD-r²SCAN": 0.08}, "Marcus's_barrier_eV": {"HSE06": 0.06, "DD-r²SCAN": 0.02, "HISS": 0.03, "r²SCAN": 0.07}, "absorbed_light_that_frees_the_carrier_eV": {"HSE06": 2.24, "DD-r²SCAN": 2.59, "HISS": 2.78, "r²SCAN": 1.93}, "direct_multiphonon_cross_section_at_300_K_cm²": {"HSE06": 1.4e-14, "DD-r²SCAN": 1.4e-13, "HISS": 4.3e-14, "r²SCAN": 1.4e-14}, "its_range_among_the_hybrids_in_decades": 1.0, "in_HSE06": {"coupling_eV_per_u½Å": 0.089, "coupling_taken_at": "Ge_Ga–H_i(+1)", "Sommerfeld_factor_at_300_K": 15.0, "coefficient_at_300_K_cm³_per_s": 3.7e-07, "cross_section_cm²": {"150 K": 8.4e-16, "450 K": 3.7e-14}, "its_activation_energy_near_300_K_eV": 0.08}}, "hole_capture": {"reaction": "Ge_Ga–H_i(+1) + h⁺ → Ge_Ga–H_i(+2)", "centre": "repulsive", "energy_released_eV": {"HSE06": 2.3, "DD-r²SCAN": 2.44, "HISS": 2.73, "r²SCAN": 1.62}, "barrier_on_the_curves_eV": {"r²SCAN": 0.09}, "Marcus's_barrier_eV": {"HSE06": 0.09, "DD-r²SCAN": 0.1, "HISS": 0.12, "r²SCAN": 0.01}, "emitted_light_eV": {"HSE06": 0.97, "DD-r²SCAN": 1.11, "HISS": 1.28, "r²SCAN": 0.44}, "its_width_at_0_K_eV": {"HSE06": 0.4, "DD-r²SCAN": 0.4, "HISS": 0.41}, "doubts_on_the_cross_section": "The coupling along the line is very weak, as it is where symmetry forbids it, so other vibrations, or a band just past the edge, may carry the capture. In r²SCAN the curves cross close to the minimum at which the coupling was taken, where a coupling that is linear in the move vanishes, so the cross-section may be off tenfold or more, mostly by being too small.", "direct_multiphonon_cross_section_at_300_K_cm²": {"HSE06": "under 1e-24", "DD-r²SCAN": "under 1e-24", "HISS": "under 1e-24", "r²SCAN": 2.5e-22}, "in_HSE06": {"coupling_eV_per_u½Å": 0.0006, "coupling_taken_at": "Ge_Ga–H_i(+1)", "Sommerfeld_factor_at_300_K": 0.0056}}, "agreement_between_methods": {"the_level_lies": {"in the gap's upper half": "HSE06, DD-r²SCAN, HISS and r²SCAN"}, "the_lower_barrier_on_the_curves_is": {"the electron's": "HSE06, DD-r²SCAN and HISS", "neither, within 0.05 eV or both too high": "r²SCAN"}, "the_electron's_capture_is": {"not inverted": "HSE06, DD-r²SCAN, HISS and r²SCAN"}, "the_hole's_capture_is": {"inverted": "HSE06, DD-r²SCAN, HISS and r²SCAN"}, "range_of_λ_among_the_hybrids_as_percent_of_its_mean": 16}, "atoms_in_HSE06": {"orbital_that_takes_the_carrier": "By Löwdin's projections at x = 0.4 and one k-point, which can make like atoms differ, it has 30% on Ge1 (mostly p), 11% on N1 (mostly p), 8% on N3 (mostly p), 8% on N4 (mostly p) and 8% on N2 (mostly p), and 9% on the half of the atoms that is furthest from the defect.", "bonds_and_near_distances_that_change_most_Å_from_+2_to_+1": ["N5–Ge1 2.065 → 2.890", "Ga4–Ge1 2.688 → 3.009", "Ga6–Ge1 2.689 → 3.009", "Ga5–Ge1 2.689 → 3.008", "Ge1–H1 2.085 → 1.777", "N5–Ga7 2.258 → 1.969"], "columns": "atom | place at x = 0, in Å from the defect's middle | move to x = 1, in Å | moments at x = 0 and 1, in μB | Bader charges likewise", "nearest_atoms": ["Ge1 | -0.01 0.00 -1.04 | 0.00 0.00 0.54 | 0.00 0.34 | 2.06 1.61", "H1 | 0.01 0.00 1.04 | -0.01 -0.01 0.23 | 0.00 0.06 | 0.28 0.23", "N1 | 0.00 0.00 2.05 | 0.00 0.00 0.27 | 0.00 0.18 | -1.45 -1.50", "N2 | -1.59 0.91 -0.83 | -0.01 0.00 -0.06 | 0.00 0.08 | -1.67 -1.66", "N3 | 1.57 0.91 -0.83 | 0.01 0.01 -0.06 | 0.00 0.08 | -1.67 -1.66", "N4 | -0.01 -1.83 -0.83 | 0.00 -0.01 -0.06 | 0.00 0.08 | -1.67 -1.66", "N5 | -0.01 0.00 -3.11 | 0.00 0.00 -0.28 | 0.00 0.00 | -1.74 -1.70", "Ga1 | 1.63 0.94 2.53 | 0.02 0.01 0.05 | 0.00 0.01 | 1.70 1.70", "Ga2 | -0.01 -1.89 2.52 | 0.00 -0.02 0.06 | 0.00 0.01 | 1.71 1.70", "Ga3 | -1.64 0.94 2.52 | -0.02 0.01 0.06 | 0.00 0.01 | 1.71 1.70", "Ga4 | -1.74 0.99 -2.85 | 0.10 -0.06 -0.01 | 0.00 0.01 | 1.69 1.69", "Ga5 | 1.72 0.99 -2.85 | -0.10 -0.06 -0.01 | 0.00 0.01 | 1.69 1.69", "Ga6 | -0.01 -2.00 -2.85 | 0.00 0.12 -0.01 | 0.00 0.01 | 1.69 1.69", "Ga7 | -0.01 0.00 -5.37 | 0.00 0.00 0.00 | 0.00 0.00 | 1.67 1.69"]}, "curves_in_HSE06": {"columns": "x | Q in u½Å | the cell's energy in eV above its own minimum, of Ge_Ga–H_i(+2) | of Ge_Ga–H_i(+1). Brackets mark a point that the curve leaves out, as one charge's electrons are changing their state there or before it, and a dash one that wasn't obtained.", "points": ["-0.63 | -3.39 | 2.689 | (3.698)", "-0.52 | -2.78 | 1.470 | (2.484)", "-0.38 | -2.05 | 0.632 | (1.650)", "-0.29 | -1.58 | 0.325 | (1.344)", "0.00 | 0.00 | 0.000 | (1.000)", "0.20 | 1.08 | 0.074 | (0.982)", "0.40 | 2.15 | 0.240 | 0.743", "0.60 | 3.23 | 0.466 | 0.382", "0.80 | 4.31 | 0.770 | 0.106", "1.00 | 5.39 | 1.190 | 0.000", "1.24 | 6.65 | 1.895 | 0.172", "1.43 | 7.72 | 2.714 | 0.618", "1.64 | 8.84 | 3.825 | 1.414", "1.85 | 9.98 | 5.269 | 2.613"]}, "host_crystal": {"primitive_cell_Å": ["3.1839 0.0000 0.0000", "-1.5920 2.7574 0.0000", "0.0000 0.0000 5.1846"], "supercell_matrix": [[3, -1, 1], [-2, -3, 2], [1, -2, -2]], "nearest_image_Å": 12.6, "means_over_directions_in_r²SCAN": {"optical_permittivity": 5.43, "static_permittivity": 9.95, "mean_longitudinal_optical_phonon_meV": 91}, "masses_of_one_band_and_valley_in_HSE06": {"electron": {"density_of_states": 0.2, "harmonic_mean": 0.2}, "hole": {"density_of_states": 1.4, "harmonic_mean": 0.51}}}, "notes_on_the_results": {"notes_with_values_in_HSE06_unless_they_name_another_method": ["This Ge_Ga–H_i(+2) lies 0.65 eV above the lowest that was found at that charge, and so is metastable. The level between the two charges' lowest states is at 2.95 eV from the valence band's edge.", "Ge_Ga–H_i(+1) is never the lowest charge (a negative U), by at least 0.69 eV: +2 and 0 are equal at 2.26 eV from the valence band's edge.", "In the search for starts this pair at +2 and +1 lay above its separated parts at every Fermi level, so there it isn't bound, and would last only while they can't move."]}, "run_times": ["HSE06 relaxation and search for lower electronic states in our DFT code, 4 runs (157 atoms): 20 to 24 s each on one H200.", "HSE06 in our DFT code: both charges' relaxations, the points of both curves, and the searches for lower electronic states (157 atoms): 154 s on one H200.", "HSE06 relaxation of the perfect supercell, and band edges in the primitive cell, in our DFT code (156 atoms): 19 s on one H200.", "HSE06 electron–phonon couplings with the band edges in our DFT code (157 atoms): 71 s on one H200.", "DD-r²SCAN in our DFT code: both charges' relaxations, the points of both curves, and the searches for lower electronic states (157 atoms): 211 s on one H200.", "DD-r²SCAN relaxation of the perfect supercell, and band edges in the primitive cell, in our DFT code (156 atoms): 17 s on one H200.", "HISS in our DFT code: both charges' relaxations, the points of both curves, and the searches for lower electronic states (157 atoms): 220 s on one H200.", "HISS relaxation of the perfect supercell, and band edges in the primitive cell, in our DFT code (156 atoms): 28 s on one H200.", "r²SCAN in our DFT code: both charges' relaxations, the points of both curves, and the searches for lower electronic states (157 atoms): 978 s on 32 vCPUs (Intel Xeon).", "r²SCAN relaxation of the perfect supercell, and band edges in the primitive cell, in our DFT code (156 atoms): 12 s on one H200."]}